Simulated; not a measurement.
{"formula": "Cr2O3", "space_group": "R-3c", "property": "the elastic constants, and the bulk, shear and Young's moduli, in HSE06+D3", "method": {"name": "small strains in HSE06, starting from the crystal as relaxed in HSE06+D3", "program": "dft", "run_in": "HSE06+D3", "as_run": ["The DFT code strained the relaxed crystal in HSE06+D3. Its stresses aren't corrected for its coarse k-mesh, since r²SCAN may not hold this insulator's state."], "in_general": "The crystal is relaxed in HSE06, with D3 dispersion if its ground state is in HSE06+D3 or has layers, chains or molecules, and strained slightly along each independent direction, in its magnetic order. Each cell's atoms are relaxed on a coarse k-mesh, and r²SCAN's change of stress on a fine one corrects for that, except in magnetic, correlated or nearly gapless insulators. The moduli are Hill's means at 0 K. The DFT code relaxes the crystal and each strained cell's atoms, and gives the stresses. Our own scripts combine them and fit the constants."}, "notes": ["The DFT code strained the relaxed crystal in HSE06+D3. Its stresses aren't corrected for its coarse k-mesh, since r²SCAN may not hold this insulator's state."], "values": {"bulk_modulus_in_HSE06+D3_in_GPa": 249, "shear_modulus_in_HSE06+D3_in_GPa": 128, "Young's_modulus_in_HSE06+D3_in_GPa": 327}, "structure": {"cell": {"a": 4.919, "c": 13.523}, "sites": [["Cr", "12c", 0, 0, 0.1528], ["O", "18e", 0.3061, 0, 0.25]], "relaxed_in": "HSE06+D3", "starting_structure": "a measured one from the Crystallography Open Database"}, "notes_on_the_results": {"notes": ["Elastic constants in GPa (atoms relaxed under strains of about 1%, x along a and y in the plane of a and b): C₁₁ = 394, C₁₂ = 165, C₁₃ = 185, C₃₃ = 379, C₄₄ = 168, C₁₄ = −21.8.", "A polycrystal, by Hill's mean: bulk modulus 249 GPa, shear modulus 128 GPa, Young's modulus 327 GPa, Poisson's ratio 0.28."]}, "run_times": {"this_calculation": ["HSE06+D3 relaxation in a fixed cell for the elastic constants, 5 runs (10 atoms, 4×4×4 k-mesh, spin-polarised): from 69 s (1 step) to 5.1 min (5 steps) on 16 vCPUs, summing to 14 min."]}}